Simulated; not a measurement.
{"formula": "TiSbPoO6", "space_group": "P312", "property": "band gap", "method": {"name": "HSE06, without phonons or spin–orbit coupling", "program": "dft", "known_error": "In our tests on seven magnetic oxides of Ti or V, HSE06's gap was 0.9 to 2.2 eV wider than the measured one."}, "notes": ["Whether the gap is direct is judged in the zone of the magnetic cell, which is twice as large as the crystal's primitive cell and folds its bands.", "Spin–orbit coupling, which is left out, may narrow or close this gap.", "In our tests on 27 insulators with polonium, it took 0.7 eV off the gap in the median, and up to 1.5.", "HSE06 can hold up moments and open a false gap in a compound that is really a metal, as many with one d electron or a mixed valence are.", "HSE06 with spin–orbit coupling isn't set up here for magnets.", "The remaining notes are on the crystal's structure and ground state.", "Nearly all the compounds of Po from which the hull is built are copies of like elements' compounds, so a missing competing phase is likelier than usual.", "Without a U, r²SCAN can turn an insulating oxide or halide with moments into a metal.", "r²SCAN can give a metal moments that are too large, or that the real one lacks, and can choose the wrong order."], "caution": "Some of these results are doubtful; see the notes after them.", "structure": {"cell": {"a": 5.307, "c": 4.715}, "sites": [["Ti", "1a", 0, 0, 0], ["Sb", "1c", "1/3", "2/3", 0], ["Po", "1f", "2/3", "1/3", 0.5], ["O", "6l", 0.0199, 0.3272, 0.7721]], "relaxed_in": "r²SCAN", "starting_structure": "a guess, made by putting other elements into another crystal's structure, with its cell estimated from like compounds, by learned potentials and a fit to DFT's volumes"}, "values": {"band_gap_eV": 0.42, "gap_type": "indirect", "least_direct_gap_eV": 0.58, "band_gap_with_spin_orbit_eV": null, "sizes_of_the_largest_moments_within_atomic_spheres_μB": {"Ti": 0.6}}, "ground_state": {"method": "r²SCAN", "program": "dft", "energy_above_hull_meV_per_atom": 151, "band_gap_eV": 0.0, "band_gap_with_spin_orbit_eV": 0.0, "magnetic_order": "antiferromagnetic"}, "notes_on_the_results": {"notes": ["HSE06's state is the lower of two that were found with the d or f orbitals filled differently, by 6 meV per atom.", "The remaining notes are on the crystal's structure and ground state.", "Spin–orbit coupling takes the ground state's density of states at the Fermi level from 0.21 to 0.44 per eV per atom.", "The moments vanish in a run with spin–orbit coupling, so the magnetic order that is given may exist only without it."]}, "run_times": {"this_property": ["HSE06 single point with band energies, 3 runs (18 atoms, 75 k-points, spin-polarised): from 4.9 min (bands at 7 k-points) to 6.3 min (bands at 20 k-points) on 16 vCPUs (Intel Xeon), summing to 16 min.", "PBEsol+U single point, 3 runs (18 atoms, 12 k-points, spin-polarised): 20 to 38 s each on 4 vCPUs (Intel Xeon), summing to 82 s.", "PBEsol+U search for the lowest filling of the orbitals (18 atoms, 12 k-points, spin-polarised, light settings): 5.8 min on 4 vCPUs (Intel Xeon).", "Together these used 4.8 vCPU-hours."]}}